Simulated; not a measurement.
{"formula": "Mo2Te3Se", "space_group": "Pm", "property": "orbital make-up of the electronic states", "method": {"name": "r²SCAN+rVV10, with Löwdin's projections of the states", "program": "our DFT code", "known_error": "In our tests on 61 crystals, our DFT code and VASP agreed within 0.05 eV on a centre and 1 point on a share nine times in ten, but another choice of orbitals often changes a share by 10 to 60% of itself, and typically moves a centre by 0.1 eV, or by 0.3 for an early metal's d and 0.7 for a metal's p."}, "notes": ["Our DFT code projects the states on free atoms' orbitals, made orthogonal by Löwdin's method, and our own script averages over energy, so counts and shares are approximate.", "A shell's centre is the mean energy of the middle 80% of its filled states, over all its element's atoms, and its marks are the means around their 10% and 90% points. Its count includes its share of the bonds, so a formally empty shell has one too.", "Energies are from the Fermi level, and states are counted down to −17 eV. A shell may have gaps between its marks, so its centre is a mean and needn't be a level. Weight in a distant band can pull a mark far out, and the centre too.", "Densities of states are of both spins, and are converged to about 5%, except beside narrow peaks and in dips. Those at the Fermi level are averaged over about 0.1 eV, so beside a steep edge they take in its tail.", "The rest of the states lies in shells that aren't named, such as most elements' outer s, or in no orbital, as between the atoms. Most metals' empty p shells aren't projected on, so their neighbours' counts and shares take in part of that weight.", "These states are calculated without spin–orbit coupling, which would split Se 4p and Te 5p."], "caution": "The crystal's structure or ground state is in some doubt; see the notes after the results.", "values": {"filled_shells": {"Mo 4d": {"electrons_per_atom": 5.3, "centre_eV": -2.86, "lower_mark_eV": -6.6, "upper_mark_eV": -1.0}, "Te 5s": {"electrons_per_atom": 1.8, "centre_eV": -11.53, "lower_mark_eV": -12.7, "upper_mark_eV": -7.2}, "Te 5p": {"electrons_per_atom": 4.1, "centre_eV": -3.21, "lower_mark_eV": -5.5, "upper_mark_eV": -1.1}, "Se 4p": {"electrons_per_atom": 4.2, "centre_eV": -3.89, "lower_mark_eV": -5.6, "upper_mark_eV": -1.6}}, "states_at_the_fermi_level_per_eV_per_atom": 0.21, "mean_states_per_eV_per_atom_in_ranges_from_the_fermi_level": {"−1.5 to 0 eV": 0.56, "−0.3 to 0 eV": 0.17, "0 to 0.3 eV": 0.35, "0 to 1.5 eV": 0.48}, "shares_at_the_fermi_level_percent": {"Mo 4d": 48, "Te 5p": 43, "Se 4p": 6, "the rest": 3}, "states_at_the_fermi_level_per_eV_per_atom_of_its_element": {"Mo 4d": 0.3, "Te 5s": 0.002, "Te 5p": 0.18, "Se 4p": 0.07}}, "structure": {"cell": {"a": 6.31, "b": 3.408, "c": 7.03, "beta": 90.84}, "sites": [["Mo", "1a", 0, 0, 0], ["Mo", "1b", 0.3602, 0.5, 0.0253], ["Te", "1a", 0.2647, 0, 0.3052], ["Te", "1a", 0.607, 0, 0.7964], ["Te", "1b", 0.7516, 0.5, 0.2257], ["Se", "1b", 0.0926, 0.5, 0.7542]], "relaxed_in": "r²SCAN+rVV10", "starting_structure": "a calculated one from the Open Quantum Materials Database"}, "ground_state": {"method": "r²SCAN+rVV10", "program": "our DFT code", "energy_above_hull_meV_per_atom": 28, "magnetic_order": "none"}, "notes_on_the_results": {"notes": ["Within 1.5 eV of the Fermi level the density of states, per eV and atom and averaged over about 0.1 eV, is highest (1.05) at −1.15 eV. Within 1.5 eV of the Fermi level it is lowest (0.17) at −0.15 eV.", "The remaining notes are on the crystal's structure and ground state.", "Another structure of this formula, one from the Materials Project in space group P3m1, lies 7 meV per atom below the crystal."]}, "run_times": {"this_property": ["Our DFT code, r²SCAN+rVV10 single point with density of states (6 atoms, 300 k-points, 2,090-point k-mesh for the density of states): 38 s on 16 vCPUs (AMD EPYC)."]}}